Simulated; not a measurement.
{"formula": "RbSbO2", "space_group": "C2/c", "property": "phonon spectrum", "method": {"name": "harmonic phonons by finite displacements in r²SCAN", "program": "The DFT code for the forces and phonopy 4.13 for the interpolation, with our own scripts for the force constants and sums", "known_error": "In our tests of r²SCAN on insulators without moments, the highest optical frequency at Γ, without any longitudinal shift, was typically 1.3% from the measured one (91 crystals) and the entropy at 298 K 1.2% (62), with nine in ten within about 6 and 4%, but one soft polar mode was 30% too low."}, "notes": ["The force constants are from frozen waves at 6 distinct wavevectors, on a superlattice that is at least 11 Å across.", "The LO–TO splitting is from Born charges and ε∞ found by perturbation theory with r²SCAN.", "The optical frequencies at Γ are without the shift of the longitudinal modes.", "The sums over the modes are given whether or not the crystal survives to each temperature, and leave out anharmonicity and thermal expansion.", "An instability between the calculated wavevectors could be missed, as could a weak one to a uniform strain.", "The Debye temperature is that of a Debye spectrum with the same mean frequency, and can lie far from the usual one, which rests on the sound waves.", "A negative frequency is an imaginary one.", "Wavevectors q are in the reciprocal axes of the conventional cell. After ≡ comes the shortest equivalent one.", "The values leave out spin–orbit coupling.", "The remaining notes are on the crystal's structure and ground state.", "The gap in r²SCAN is typically 20 to 30% too narrow, by our tests."], "caution": "Some of these results are doubtful; see the notes after them.", "structure": {"cell": {"a": 8, "b": 9.021, "c": 5.596, "beta": 123.32}, "sites": [["Rb", "4e", 0, 0.1415, 0.25], ["Sb", "4e", 0, 0.5892, 0.25], ["O", "8f", 0.1756, 0.4528, 0.21]], "relaxed_in": "r²SCAN", "starting_structure": "a calculated one from the Materials Project"}, "values": {"has_imaginary_modes": false, "highest_frequency_cm-1": 656, "optical_frequencies_at_gamma_cm-1": [59, 76, 82, 85, 85, 107, 110, 145, 163, 181, 214, 227, 275, 321, 406, 417, 423, 540, 577, 611, 620], "highest_longitudinal_frequency_at_gamma_cm-1": 655, "frequencies_at_zone_boundary_cm-1": {"q = (1, 0, 0) ≡ (0, 1, 0)": [31, 56, 61, 61, 63, 72, 79, 88, 96, 122, 154, 162, 189, 216, 227, 278, 332, 416, 419, 423, 541, 581, 619, 656], "q = (1/2, 1/2, 0)": [33, 48, 51, 64, 65, 84, 84, 92, 108, 113, 149, 165, 183, 216, 227, 295, 329, 403, 414, 427, 559, 580, 614, 640], "q = (0, 0, 1/2)": [43, 43, 61, 61, 74, 74, 93, 93, 106, 106, 158, 158, 192, 192, 289, 289, 382, 382, 455, 455, 585, 585, 609, 609], "q = (1/2, 1/2, 1/2)": [44, 55, 56, 66, 69, 73, 88, 90, 108, 116, 158, 162, 192, 198, 289, 290, 378, 391, 435, 436, 587, 591, 608, 633], "q = (1, 0, 1/2)": [53, 53, 67, 67, 68, 68, 88, 88, 110, 110, 162, 162, 197, 197, 297, 297, 370, 370, 441, 441, 591, 591, 620, 620]}, "dispersion_cm-1": {"(ζ, 0, 0)": {"ζ = 0": [0, 0, 0, 59, 76, 85, 85, 86, 107, 127, 146, 163, 181, 214, 227, 304, 321, 406, 417, 423, 577, 584, 611, 620], "ζ = 1/4": [16, 23, 43, 59, 75, 82, 84, 86, 107, 123, 146, 164, 181, 215, 227, 304, 322, 404, 416, 425, 578, 580, 612, 624], "ζ = 1/2*": [27, 40, 60, 60, 73, 76, 85, 92, 106, 111, 149, 164, 183, 216, 226, 300, 325, 403, 415, 427, 566, 579, 616, 634], "ζ = 3/4*": [45, 49, 53, 61, 67, 72, 84, 92, 100, 116, 152, 163, 187, 216, 226, 287, 330, 409, 417, 426, 549, 580, 619, 648], "ζ = 1": [31, 56, 61, 61, 63, 72, 79, 88, 96, 122, 154, 162, 189, 216, 227, 278, 332, 416, 419, 423, 541, 581, 619, 656]}, "(0, ζ, 0)": {"ζ = 0": [0, 0, 0, 59, 76, 82, 85, 107, 107, 110, 145, 163, 181, 214, 227, 275, 337, 410, 417, 423, 540, 577, 611, 655], "ζ = 1/4*": [13, 19, 19, 61, 72, 81, 83, 103, 106, 115, 146, 163, 182, 215, 227, 276, 336, 411, 417, 423, 540, 578, 612, 655], "ζ = 1/2*": [24, 36, 38, 64, 66, 78, 78, 100, 101, 119, 149, 163, 185, 215, 227, 277, 334, 413, 418, 423, 540, 579, 615, 656], "ζ = 3/4*": [30, 50, 55, 60, 64, 74, 78, 94, 97, 121, 152, 162, 188, 215, 227, 277, 333, 415, 419, 423, 541, 581, 618, 656], "ζ = 1": [31, 56, 61, 61, 63, 72, 79, 88, 96, 122, 154, 162, 189, 216, 227, 278, 332, 416, 419, 423, 541, 581, 619, 656]}, "(0, 0, ζ)": {"ζ = 0": [0, 0, 0, 59, 76, 83, 85, 85, 107, 110, 152, 163, 181, 214, 227, 321, 406, 417, 423, 488, 552, 577, 611, 620], "ζ = 1/8*": [-9, 22, 38, 64, 72, 75, 86, 90, 107, 107, 145, 165, 182, 211, 236, 317, 398, 409, 427, 489, 555, 579, 610, 622], "ζ = 1/4*": [21, 41, 63, 64, 70, 70, 88, 93, 103, 107, 135, 172, 186, 201, 255, 309, 388, 395, 433, 485, 564, 582, 608, 624], "ζ = 3/8*": [38, 51, 57, 58, 73, 77, 91, 99, 100, 108, 140, 173, 190, 192, 274, 299, 382, 386, 441, 473, 576, 585, 605, 619], "ζ = 1/2": [43, 43, 61, 61, 74, 74, 93, 93, 106, 106, 158, 158, 192, 192, 289, 289, 382, 382, 455, 455, 585, 585, 609, 609]}}, "density_of_states": {"bin_width_cm-1": 40, "percent_of_modes": [4, 21, 17, 4, 10, 3, 2, 5, 2, 5, 8, 2, 0, 1, 7, 7, 1]}, "mean_frequency_cm-1": 251, "mean_frequency_by_element_cm-1": {"Rb": 82, "Sb": 161, "O": 381}, "debye_temperature_of_the_mean_frequency_K": 482, "widest_gap_cm-1": 52, "branch_groups": [{"branches": 14, "range_cm-1": [0, 216], "kinetic_energy_percent": {"Rb": 43, "Sb": 35, "O": 23}}, {"branches": 6, "range_cm-1": [226, 488], "kinetic_energy_percent": {"O": 87, "Sb": 13}}, {"branches": 4, "range_cm-1": [540, 656], "kinetic_energy_percent": {"O": 91}}], "zero_point_energy_meV_per_atom": 46.7, "vibrational_free_energy_meV_per_atom": {"50 K": 46, "100 K": 41, "200 K": 22, "298 K": -6, "600 K": -131, "1000 K": -355}, "vibrational_entropy_J_per_K_mol_atoms": {"50 K": 5.3, "100 K": 12.5, "200 K": 23.4, "298 K": 31.4, "600 K": 47.2, "1000 K": 59.6}, "isochoric_heat_capacity_J_per_K_mol_atoms": {"50 K": 7.9, "100 K": 13.0, "200 K": 18.5, "298 K": 21.2, "600 K": 23.8, "1000 K": 24.5}, "isochoric_specific_heat_at_298_K_J_per_g_K": 0.354, "mean_on_site_force_constant_N_per_m": {"Rb": 38, "Sb": 331, "O": 167}, "rms_displacement_along_one_axis_at_298_K_Å": null, "rms_displacement_along_one_axis_at_0_K_Å": null, "rms_displacement_by_axis_at_298_K_Å": null}, "ground_state": {"method": "r²SCAN", "program": "dft", "energy_above_hull_meV_per_atom": 0, "magnetic_order": "none"}, "notes_on_the_results": {"notes": ["No mode is imaginary at the wavevectors that were calculated. Between them the interpolation dips to 12i cm⁻¹ in a few modes, which is probably its own error. Calculated directly at q = (1/4, 0, 0), where it gave 9i, the lowest mode is 16 cm⁻¹.", "The zone's boundary is listed only where a wave doubles the cell. The softest mode there has 54% of its kinetic energy on Sb, 32% on Rb and 14% on O.", "The displacements are unsettled and may be far off, and the sums at 50 to 200 K are less sure than the rest, since they rest on the longest waves, which the interpolation makes too soft.", "The dispersion's lines are in the reciprocal axes of the conventional cell, and run from Γ up to the wave that doubles the primitive cell. A point with * is interpolated, which is least sure for the lowest branches, and can make a real mode imaginary. At ζ = 0 the longitudinal modes have their shift for that direction. Here the interpolation may well make the lowest modes too soft.", "The remaining notes are on the crystal's structure and ground state.", "Learned potentials relaxed some other structures of this formula and put them higher, and DFT didn't calculate them, so one may still be lower."]}, "run_times": {"this_property": ["r²SCAN single point, 59 runs: from 10 s (8 atoms, 96 k-points) to 33 s (16 atoms, 48 k-points) on 4 vCPUs (AMD EPYC), summing to 23 min.", "r²SCAN single point, 6 runs (64 atoms, 15 k-points): 27 to 38 s each on 16 vCPUs (AMD EPYC), summing to 3.5 min.", "r²SCAN DFPT permittivity and Born charges with their ground state (8 atoms, 80 k-points, further k-points of its own for the field's response): 14 s on 16 vCPUs (AMD EPYC).", "phonopy, phonon spectrum and thermal properties from given force constants (8 atoms): 3 s on 4 vCPUs (AMD EPYC).", "phonopy, phonon density of states from given force constants (8 atoms): 2 s on 4 vCPUs (AMD EPYC).", "phonopy, phonon dispersion from given force constants (8 atoms): 2 s on 4 vCPUs (AMD EPYC).", "Together these used 2.5 vCPU-hours."]}}